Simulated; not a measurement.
{"formula": "Ti4AlSn", "space_group": "C2/m", "property": "electric field gradients and quadrupole couplings", "method": {"name": "r²SCAN", "program": "dft", "known_error": "In our tests on 74 crystals, 83 quadrupole couplings of various elements lay typically 10% from the measured ones, and within 25% four times in five, though small ones can be far off."}, "notes": ["The gradients are for atoms at rest. Vzz is the tensor's principal value of largest size. A coupling is the size of eQVzz/h, for the isotope's tabulated quadrupole moment Q (Stone, IAEA, INDC(NDS)-0833, 2021). A site's number counts its element's sites in the structure's order.", "Spin–orbit coupling is left out, which can move the gradients at and beside Sn. In our tests it moved some heavy elements' by next to nothing, and Bi's in Bi₂Se₃ by over half."], "caution": "Some of these results are doubtful; see the notes after them.", "values": {"sites": {"Ti1": {"Vzz_1e21_V_per_m2": -1.76, "asymmetry": 0.72, "isotope": "49Ti", "quadrupole_coupling_size_MHz": 10.5, "highest_NQR_line_MHz": 2.13}, "Ti2": {"Vzz_1e21_V_per_m2": 1.85, "asymmetry": 0.58, "isotope": "49Ti", "quadrupole_coupling_size_MHz": 11.1, "highest_NQR_line_MHz": 2.29}, "Al": {"Vzz_1e21_V_per_m2": 1.52, "asymmetry": 0.08, "Vzz_axis": "along b (towards a neighbouring Al)", "isotope": "27Al", "quadrupole_coupling_size_MHz": 5.4, "highest_NQR_line_MHz": 1.62}, "Sn": {"Vzz_1e21_V_per_m2": 13.4, "asymmetry": 0.11}}}, "structure": {"cell": {"a": 9.911, "b": 3.099, "c": 7.336, "beta": 111.71}, "sites": [["Ti", "4i", 0.3312, 0, 0.6719], ["Ti", "4i", 0.3322, 0, 0.1599], ["Al", "2a", 0, 0, 0], ["Sn", "2c", 0, 0, 0.5]], "relaxed_in": "r²SCAN", "starting_structure": "a calculated one from the Alexandria database"}, "ground_state": {"method": "r²SCAN", "program": "dft", "energy_above_hull_meV_per_atom": 69, "magnetic_order": "none"}, "notes_on_the_results": {"notes": ["By Löwdin's projections, Al's p orbital along the axis of Vzz holds 0.81 electrons, and the two across it 0.95 each on average. These counts move charge from anions to cations, so they compare only between sites with like neighbours, and to about 0.03 electron. In our tests an imbalance of under 0.2 electron followed the gradient poorly.", "At Ti1, Ti2 and Sn, a coarser mesh of k-points may change the gradient by up to a quarter, or by 0.04 × 10²¹ V/m² where it is small."]}, "run_times": {"this_property": ["r²SCAN single point with electric field gradients, 2 runs (6 atoms): 11 s (2,205 k-points) and 13 s (3,888 k-points) on 16 vCPUs (AMD EPYC).", "r²SCAN single point (6 atoms, 864 k-points): 25 s on 16 vCPUs (AMD EPYC).", "Together these used 13 vCPU-minutes."]}}